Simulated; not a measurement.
{"formula": "Mg4Ta2O9", "space_group": "P-3c1", "property": "relaxed structure and ground state", "method": {"name": "AM05", "program": "VASP 6.6.1", "in_general": "The crystal is relaxed with density functional theory in VASP, a plane-wave PAW code, using AM05, a GGA functional, with spin. DFT starts from a learned potential's guess (PET-MAD or PET-OMat) where that lies near the starting structure, and from the starting structure too where the guess goes far. A few collinear magnetic orders are tried wherever a moment survives, and the relaxation keeps the starting symmetry unless such an order lowers it. All this is at 0 K, for perfectly ordered crystals, without zero-point energy, spin–orbit coupling, a Hubbard U or long-range dispersion forces. VASP gives the energies, forces and stresses, and our own optimiser moves the atoms and the cell, with the stress corrected for the finite cutoff."}, "structure": {"cell": {"a": 5.171, "c": 14.048}, "sites": [["Mg", "4d", "1/3", "2/3", 0.0166], ["Mg", "4d", "1/3", "2/3", 0.3092], ["Ta", "4c", 0, 0, 0.143], ["O", "6f", 0.2874, 0, 0.25], ["O", "12g", 0.0292, 0.3461, 0.9151]], "relaxed_in": "AM05", "starting_structure": "a measured one from the Crystallography Open Database", "before_relaxation": {"space_group": "P-3c1", "cell": {"a": 5.165, "c": 14.046}, "sites": [["Mg", "4d", "1/3", "2/3", 0.0164], ["Mg", "4d", "1/3", "2/3", 0.3085], ["Ta", "4c", 0, 0, 0.1426], ["O", "6f", 0.29, 0, 0.25], ["O", "12g", 0.033, 0.351, 0.914]]}}, "values": {"volume_Å3_per_atom": 10.84, "density_g_per_cm3": 6.16, "band_gap_eV": 4.31, "least_direct_gap_eV": 4.33, "magnetic_order": "none"}, "measured": ["Measured at an unlisted temperature: a = 5.165 Å and c = 14.046 Å (Halle and Müller-Buschbaum, Zeitschrift für anorganische und allgemeine Chemie, 1988; COD 2002422). The relaxed volume is 0.2% larger. In the measured cell, the relaxed fractional coordinates put every atom within 0.03 Å of its measured place."], "notes_on_the_results": {"notes": ["Relaxed Mg₄Ta₂O₉: space group P-3c1, 30 atoms in the primitive cell, 10.84 Å³ per atom, 6.16 g/cm³", "Neighbours: Mg1 has 6 O (3 at 2.08 and 3 at 2.16 Å) [MgO₆ octahedron, angles 81 to 100°]. Mg2 has 6 O (3 at 2.03 and 3 at 2.20 Å) [MgO₆ octahedron, angles 79 to 104°]. Ta has 6 O (3 at 1.90 and 3 at 2.11 Å) [TaO₆ octahedron, uneven bonds, angles 75 to 103°]. O1 has 2 Mg at 2.03 Å and 2 Ta at 2.11 Å. O2 has 1 Ta at 1.90 Å and 3 Mg (1 at 2.08, 1 at 2.16 and 1 at 2.20 Å). The shortest Mg–Mg distance is 2.91 Å, Ta–Ta 3.01 Å and Mg–Ta 3.06 Å.", "Elemental O couldn't be calculated in AM05, so there is no formation energy.", "Magnetism: no moments survive from a start with parallel spins.", "Band gap (AM05): 4.31 eV, indirect, from K to Γ. The least direct gap is 4.33 eV, at Γ."]}, "run_times": {"this_calculation": ["VASP, AM05 single point, 2 runs (30 atoms): 3.6 min (36 k-points, spin-polarised, light settings) and 5.8 min (72 k-points) on 32 vCPUs (AMD EPYC).", "The learned potential PET-OMat, finite-difference Hessian to precondition DFT's relaxation (30 atoms): 14 s on 4 vCPUs (AMD EPYC).", "VASP, AM05 relaxation (30 atoms, 36 k-points, 3 steps): 9.9 min on 32 vCPUs (AMD EPYC).", "VASP, AM05 single point with band energies (30 atoms, 36 k-points, bands at 65 k-points): 6.3 min on 32 vCPUs (AMD EPYC).", "Together these used 14 vCPU-hours."]}}